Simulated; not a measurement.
{"formula": "BaSr2RhO6", "space_group": "P2_1/c", "property": "magnetic ground state among collinear orders", "method": {"name": "r²SCAN", "program": "dft", "known_error": "On insulators without a U in our tests, it told rightly whether a magnet has a net moment or is an antiferromagnet in 124 of 135, missed measured ordered moments by 0.4 μB on average, and gave an order to 9 of 22 that really have none. Its competing phases and elements may have used any of our builds. Put on one zero, their energies agreed within 0.13 meV per atom in nine of ten, but about one magnetic run in fifty ended in another state."}, "notes": ["The moments are spins alone, and a site's is that within a sphere whose radius is about 0.4 of its atom's shortest bond. That holds only a third to three quarters of a 4d or 5d ion's spin.", "A label such as O1 counts that element's sites, in the structure's order."], "caution": "Some of these results are doubtful; see the notes after them.", "structure": {"cell": {"a": 5.813, "b": 6.309, "c": 10.204, "beta": 123.99}, "sites": [["Ba", "2a", 0, 0, 0], ["Sr", "4e", 0.2199, 0.0489, 0.7343], ["Rh", "2d", 0.5, 0, 0.5], ["O", "4e", 0.1902, 0.1603, 0.4662], ["O", "4e", 0.2598, 0.7493, 0.9113], ["O", "4e", 0.4069, 0.0808, 0.2926]], "relaxed_in": "r²SCAN", "starting_structure": "a calculated one from the Alexandria database"}, "values": {"magnetic_order": "antiferromagnetic", "kind_of_order_is_decided_in_this_method": true, "net_moment_μB_per_formula_unit": 0.0, "site_moments_μB": {"Rh": [1.3, -1.3], "O1": [0.18, -0.18], "O2": [0.16, -0.16], "O3": [0.17, -0.17]}, "list_of_orders": [{"order": "the ground state's order (spins opposed in all of the Rh–Rh pairs at 5.81 Å, none at 6.00 Å and none at 6.31 Å)", "energy_meV_per_magnetic_atom": -7.8}, {"order": "spins opposed in all of the Rh–Rh pairs at 5.81 Å, half at 6.00 Å and none at 6.31 Å", "energy_meV_per_magnetic_atom": -7.2}, {"order": "spins opposed in all of the Rh–Rh pairs at 5.81 Å, half at 6.00 Å and all at 6.31 Å", "energy_meV_per_magnetic_atom": -7.0}, {"order": "spins opposed in all of the Rh–Rh pairs at 5.81 Å, all at 6.00 Å and none at 6.31 Å", "energy_meV_per_magnetic_atom": -5.4}, {"order": "parallel spins", "energy_meV_per_magnetic_atom": 0}]}, "ground_state": {"method": "r²SCAN", "program": "dft", "energy_above_hull_meV_per_atom": 92}, "notes_on_the_results": {"notes": ["By their coarse meshes of k-points, the list's energies can be several meV off.", "Spins are opposed in all of the Rh–Rh pairs at 5.81 Å and in none at 6.00 Å. The spins form alternating (100) layers, 4.8 Å apart.", "This is the lowest state found from nine collinear starts. The list's distances and energies, per Rh, are from rougher runs with fewer k-points, on the structure relaxed from parallel spins. With the full k-points, and relaxed only where that promised a gain, this state lies 7.7 meV per Rh below parallel spins. Relaxing this order promised next to no gain, so its structure is the one to which the parallel start relaxed. The list leaves out further states, from −3.5 up.", "Without a U, the gap in r²SCAN of a compound with moments on an open d shell can be several times too narrow.", "The ground state leaves out spin–orbit coupling, which is strong on Rh, and can change or remove the moments, and with them the order and any gap."]}}